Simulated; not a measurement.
{"formula": "CaGa2Se4", "space_group": "I422", "property": "point defect", "of": {"defect": "Mg on Ga's site"}, "method": {"name": "r²SCAN+rVV10 supercell at one k-point, searched from several starting structures in PBEsol, corrected for its size, and set against HSE06's band edges", "program": "VASP 6.6.1, with our DFT code for the band edges and the permittivity, and pydefect 0.10.1 for the correction", "known_error": "Twenty-four acceptors' levels were 0.26 eV from measured ones on average, and mostly too deep, and localised holes were up to 0.8 eV too deep; formation energies were 0.5 eV off for Schottky and Frenkel pairs, nearly all in halides, and a like calculation of neutral oxygen vacancies was 0.8 eV off."}, "notes": ["Charges from +1 to −1 were calculated, in a supercell of 56 atoms whose images lie 12.3 Å apart. There, at one mean-value k-point, away from Γ, VASP relaxed nine defect structures with PBEsol, and then, with r²SCAN+rVV10, the best at each charge that the defect held. A relaxation stops, often at its first step in the second functional, once it is predicted to gain under 4 meV more in the first or 8 meV in the second, and that gain is counted. One that runs out of steps may have up to 50 meV left. The size correction (after Kumagai and Oba) uses a static permittivity of 11.6 to 18.2 by axis.", "The remaining notes are on the crystal's structure and ground state.", "The gap in r²SCAN+rVV10 is typically 20 to 30% too narrow, by our tests."], "caution": "Some of these results are doubtful; see the notes after them.", "structure": {"cell": {"a": 7.487, "c": 6.196}, "sites": [["Ca", "2a", 0, 0, 0], ["Ga", "4c", 0, 0.5, 0], ["Se", "8j", 0.1749, 0.6749, 0.25]], "relaxed_in": "r²SCAN+rVV10", "starting_structure": "a calculated one from the Alexandria database"}, "values": {"host_band_gap_eV": 2.63, "stable_charges": [0, -1], "further_charges_may_be_stable": true, "transition_levels": [{"charges": "0/-1", "above_valence_band_eV": 0.49, "below_conduction_band_eV": 2.13, "kind": "hole localised at the defect"}], "formation_energy_with_fermi_level_at_valence_band_top_eV": {"0": 1.31, "-1": 1.8}, "formation_energy_with_fermi_level_in_mid_gap_eV": 0.49, "growth_for_these_energies": {"favours_the_defect": "most", "chemical_potentials_from_elements_at_0_K_eV": {"Mg": -2.99, "Ga": -1.72}, "in_equilibrium_with": ["the phases into which the crystal would decompose, in its place", "solid Ga₂Se₃ from the Materials Project", "solid MgSe₂ from the Materials Project", "solid MgGa₂Se₄ (structure by analogy)"]}, "unpaired_electrons": {"0": 1, "-1": 0}, "capture_of_a_carrier": {"charge_before": 0, "captures": "electron", "zero_phonon_line_eV": 2.13, "relaxation_energy_eV": 0.51, "mean_phonon_energy_meV": 20, "huang_rhys_factor": 25.9, "classical_barrier_to_nonradiative_capture_eV": 1.3, "emission_peak_if_radiative_eV": 1.63, "emission_width_at_300_K_eV": 0.39}}, "ground_state": {"method": "r²SCAN+rVV10", "program": "our DFT code", "energy_above_hull_meV_per_atom": 34, "magnetic_order": "none"}, "notes_on_the_results": {"notes": ["Aligned by the mean electrostatic potential, HSE06's valence-band top lies 0.27 eV below r²SCAN+rVV10's, and its conduction-band bottom 0.32 eV above r²SCAN+rVV10's, whose gap is 2.04 eV with the supercell's settings. Unless it is said below, a deep level stays put while those edges move, so its depth changes by that edge's shift.", "At the level (0/−1) the hole is localised on a pair of Se that were 4.23 Å apart. Its energy is taken from the orbital that it empties, in the distorted cell with that orbital filled, since r²SCAN would spread it out, and moves with the valence-band top from r²SCAN to HSE06. It isn't known whether the defect can turn positive, since no starting structure put a second hole into the first one's distortion.", "At a charge of −1, it has 4 Se at 2.53 Å and 2 Ga at 3.06 Å, where Ga had 4 Se at 2.41 Å and 2 Ga at 3.10 Å. At a charge of 0 the defect has the localised hole. It is shared by two Se, which close from 4.23 to 3.82 Å and hold 47% and 24% of its orbital.", "These energies put the crystal 25 meV per atom above its competing phases of other formulas, which is within the functional's error, so it is taken as level with them, which narrows the chemical potentials' range or fixes them.", "At a charge of 0 the defect can capture an electron from the conduction-band bottom, which frees 2.13 eV. The atoms then move, by 4.8 amu^½ Å in mass-weighted distance, and give 0.51 eV to phonons, so the emission peaks at 1.63 eV. Of that relaxation, 0.16 eV is the correction for the cell's size, mostly for the ions' polarisation beyond it. The motion and its forces are only those within the cell. By the forces that set off that motion, the phonons' mean energy is 20 meV, and so the Huang–Rhys factor is 26. That makes the band 0.23 eV wide at half its height in the cold, and 0.39 eV at 300 K. The two states' parabolas cross 1.3 eV up, which is the classical barrier to capture without light. Any error in HSE06's gap passes into these energies. Stiff modes rule the phonons' mean energy, so the Huang–Rhys factor is a lower bound. In our tests in GaN, this method's emission peaks were 0.15 to 0.9 eV too low.", "With the Fermi level less than 0.82 eV below the conduction-band bottom its energy is below zero, so it would form until it had pushed the Fermi level back.", "Only the nearest neighbours are listed, so longer bonds may be left out. HSE06 often makes so wide a gap too narrow, by a few tenths of an eV or, in the widest, by over 2 eV, so levels may lie further from one edge or both than is given, and one just inside the true gap may be missed. The edges' error also passes into the formation energies of charged states, and of those with a shallow or localised carrier.", "The remaining notes are on the crystal's structure and ground state.", "The crystal lies 34 meV per atom above another structure of this formula, a measured one (COD 1537523) in space group Fddd."]}, "run_times": {"this_property": ["Our DFT code, r²SCAN single point, 2 runs (7 atoms): 6 s (45 k-points) and 11 s (6×6×6 k-mesh) on 4 vCPUs (AMD EPYC).", "Our DFT code, r²SCAN single point with band energies, 4 runs (7 atoms): from 4 s (5×5×5 k-mesh, bands at 4 k-points) to 14 s (45 k-points, bands at 61 k-points) on 4 vCPUs (AMD EPYC), summing to 35 s.", "Our DFT code, HSE06 single point with band energies (7 atoms, 45 k-points, bands at 6 k-points): 69 s on 16 vCPUs (Intel Xeon).", "Our DFT code, r²SCAN DFPT Γ-point phonons, permittivity and Born charges with their ground state (7 atoms, 5×5×5 k-mesh, further k-points of its own for the field's response): 53 s on 16 vCPUs (Intel Xeon).", "pydefect, finite-size charge corrections, 15 runs: 2 to 4 s each on 4 vCPUs, summing to 41 s.", "Its runs, timed or not, include those on the perfect crystal, and any on an element, but not those behind its hull of competing phases."]}}